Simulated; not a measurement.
{"formula": "Co8MnS8", "space_group": "Fm-3m", "property": "orbital make-up of the electronic states", "method": {"name": "r²SCAN, with Löwdin's projections of the states", "program": "our DFT code", "known_error": "In our tests on 61 crystals, our DFT code and VASP agreed within 0.05 eV on a centre and 1 point on a share nine times in ten, but another choice of orbitals often changes a share by 10 to 60% of itself, and typically moves a centre by 0.1 eV, or by 0.3 for an early metal's d and 0.7 for a metal's p."}, "notes": ["Our DFT code projects the states on free atoms' orbitals, made orthogonal by Löwdin's method, and our own script averages over energy, so counts and shares are approximate.", "A shell's centre is the mean energy of the middle 80% of its filled states, over all its element's atoms, and its marks are the means around their 10% and 90% points. Its count includes its share of the bonds, so a formally empty shell has one too.", "Energies are from the Fermi level, and states are counted down to −12 eV, or −17 for S 3p. A shell may have gaps between its marks, so its centre is a mean and needn't be a level. Weight in a distant band can pull a mark far out, and the centre too.", "Densities of states are of both spins, and are converged to about 5%, except beside narrow peaks and in dips. Those at the Fermi level are averaged over about 0.1 eV, so beside a steep edge they take in its tail.", "The rest of the states lies in shells that aren't named, such as most elements' outer s, or in no orbital, as between the atoms. Most metals' empty p shells aren't projected on, so their neighbours' counts and shares take in part of that weight.", "The remaining notes are on the crystal's structure and ground state.", "r²SCAN can give a metal moments that are too large, or that the real one lacks, and can choose the wrong order.", "r²SCAN puts the magnetic metals Cr, Fe and Co too low in energy beside many of their compounds, so this crystal's energy above the hull may be too high."], "caution": "The crystal's structure or ground state is in some doubt; see the notes after the results.", "values": {"filled_shells": {"Co 3d": {"electrons_per_atom": 7.8, "centre_eV": -2.16, "lower_mark_eV": -5.2, "upper_mark_eV": -0.6}, "Mn 3d": {"electrons_per_atom": 5.4, "centre_eV": -3.42, "lower_mark_eV": -5.9, "upper_mark_eV": -1.3}, "S 3p": {"electrons_per_atom": 4.6, "centre_eV": -5.36, "lower_mark_eV": -7.0, "upper_mark_eV": -2.4}}, "states_at_the_fermi_level_per_eV_per_atom": 0.49, "mean_states_per_eV_per_atom_in_ranges_from_the_fermi_level": {"−1.5 to 0 eV": 1.11, "−0.3 to 0 eV": 0.7, "0 to 0.3 eV": 0.53, "0 to 1.5 eV": 0.74}, "shares_at_the_fermi_level_percent": {"Co 3d": 70, "S 3p": 18, "Mn 3d": 5, "the rest": 7}, "states_at_the_fermi_level_per_eV_per_atom_of_its_element": {"Co 3d": 0.74, "Mn 3d": 0.46, "S 3p": 0.19}}, "structure": {"cell": {"a": 10.014}, "sites": [["Co", "32f", 0.3738, 0.3738, 0.3738], ["Mn", "4a", 0, 0, 0], ["S", "8c", 0.25, 0.25, 0.25], ["S", "24e", 0.2473, 0, 0]], "relaxed_in": "r²SCAN", "starting_structure": "a guess, made by putting other elements into another crystal's structure, and relaxing or resizing it with learned potentials"}, "ground_state": {"method": "r²SCAN", "program": "our DFT code", "energy_above_hull_meV_per_atom": 115, "magnetic_order": "ferrimagnetic"}, "notes_on_the_results": {"notes": ["Within 1.5 eV of the Fermi level the density of states, per eV and atom and averaged over about 0.1 eV, is highest (1.65) at −1.10 eV. It stays above half of that from −2.33 to −0.53 eV, which reaches beyond those 1.5 eV. Within 1.5 eV of the Fermi level it is lowest (0.49) at the Fermi level.", "The remaining notes are on the crystal's structure and ground state.", "In its magnetic order, a distortion shifts atoms by up to 0.02 Å, which is averaged out in the structure that is given."]}, "run_times": {"this_property": ["Our DFT code, r²SCAN single point with density of states (17 atoms, 7×7×7 k-mesh, 13×13×13 k-mesh for the density of states, spin-polarised): 2.5 min on 16 vCPUs (AMD EPYC)."]}}